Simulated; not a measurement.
{"formula": "K2NaRuF6", "space_group": "P2_1/c", "property": "band gap", "method": {"name": "HSE06, without phonons or spin–orbit coupling", "program": "dft", "known_error": "In our one test on a magnet of a 4d or 5d metal HSE06's gap was about 2 eV wider than the measured one, and in 44 magnetic insulators of 3d metals it missed by 0.7 eV on average."}, "notes": ["Whether the gap is direct is judged in the zone of the magnetic cell, which is twice as large as the crystal's primitive cell and folds its bands.", "Excitations within a partly filled d shell can absorb light far below this gap.", "An atomic sphere holds only a third to three quarters of a 4d or 5d ion's spin.", "The remaining notes are on the crystal's structure and ground state.", "r²SCAN can choose the wrong magnetic order, or give one to a crystal that really has none."], "caution": "The crystal's structure or ground state is in some doubt; see the notes after the results.", "values": {"band_gap_eV": 2.72, "gap_type": "direct", "least_direct_gap_eV": 2.72, "sizes_of_the_largest_moments_within_atomic_spheres_μB": {"Ru": 0.65}}, "structure": {"cell": {"a": 5.848, "b": 5.846, "c": 10.353, "beta": 124.48}, "sites": [["K", "4e", 0.2498, 0.0116, 0.75], ["Na", "2a", 0, 0, 0], ["Ru", "2d", 0.5, 0, 0.5], ["F", "4e", 0.242, 0.0016, 0.2608], ["F", "4e", 0.2346, 0.6964, 0.0096], ["F", "4e", 0.3135, 0.2248, 0.0096]], "relaxed_in": "r²SCAN", "starting_structure": "a calculated one from the Open Quantum Materials Database"}, "ground_state": {"method": "r²SCAN", "program": "dft", "energy_above_hull_meV_per_atom": 0, "band_gap_eV": 0.86, "magnetic_order": "antiferromagnetic", "kind_of_order_is_decided_in_this_method": false}, "notes_on_the_results": {"notes": ["The remaining notes are on the crystal's structure and ground state.", "The magnetic order is undecided, since the lowest states are too close to rank with confidence.", "The gap depends on the order: in r²SCAN and on the same k-points, another state, with a net moment of 1.0 μB per formula unit, has a gap that is 0.06 eV narrower.", "The ground state leaves out spin–orbit coupling, which is strong on Ru, and can change or remove the moments, and with them the order and any gap."]}, "run_times": {"this_property": ["HSE06 single point with band energies (40 atoms, 18 k-points, bands at 6 k-points, spin-polarised): 1.8 min on 32 vCPUs (Intel Xeon)."]}}